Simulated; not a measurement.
{"formula": "CdSnSbAs", "space_group": "Cc", "property": "surface energy and work function", "of": {"face": "(0 0 1)", "terminations": ["half a plane of SbAs, with CdSn at 1.55 Å beneath it as cut", "half a plane of SbAs, with CdSn at 1.55 Å beneath it as cut"]}, "method": {"name": "r²SCAN+rVV10 on a slab", "program": "dft", "known_error": "In our r²SCAN tests, work functions were 0.2 eV too low on average and up to 0.7 (37 faces of 16 crystals), and five elements' mean surface energies within 21% of measurement; compounds' are untested."}, "notes": ["The surface stress is rough: in our test on one face of a metal, it went from 0.8 to 1.9 N/m with the mesh and the thickness.", "The cut leaves half of one plane on each side, and a face that ends in a whole plane can have very different values.", "The cut breaks 2.5 Cd–As (2.64 to 2.65 Å), 2.5 Cd–Sb (2.81 to 2.82 Å), 2.5 Sn–As (2.63 Å) and 2.5 Sn–Sb (2.81 Å) bonds per nm², for the two new faces together.", "The slab's two sides end in the same planes, but their atoms may lie differently, so its energy and stress are their means, and any pair of numbers has one for each.", "The slab is bare and stoichiometric. A learned potential (PET-OMat) chose its cut and starting positions, from which r²SCAN+rVV10 relaxed it, with its middle held. A reconstruction may have been missed, and no other thickness was tried.", "The values leave out spin–orbit coupling."], "caution": "Some of these results are doubtful; see the notes after them.", "structure": {"cell": {"a": 8.949, "b": 8.951, "c": 7.598, "beta": 125.32}, "sites": [["Cd", "4a", 0, 0.1382, 0], ["Sn", "4a", 0.0237, 0.3849, 0.5001], ["Sb", "4a", 0.1389, 0.1237, 0.7504], ["As", "4a", 0.1379, 0.3771, 0.2497]], "relaxed_in": "r²SCAN+rVV10", "starting_structure": "a calculated one from the Open Quantum Materials Database", "slab": {"atoms": 48, "thickness_A": 18.6, "surface_cell": {"a": 6.33, "b": 12.66, "gamma": 90.0}}}, "values": {"mean_surface_energy_J_per_m2": 0.66, "work_function_eV": null, "mean_tensile_surface_stress_averaged_over_directions_N_per_m": 0.9, "outer_atoms_move_out_from_slab_middle_A": [{"Sb": 0.19, "As": 0.08}, {"Sb": 0.19, "As": 0.1}]}, "ground_state": {"method": "r²SCAN+rVV10", "program": "dft", "energy_above_hull_meV_per_atom": 9, "magnetic_order": "none"}, "notes_on_the_results": {"notes": ["The crystal has next to no gap, but the slab has one of 0.71 eV, and its Fermi level is taken at the middle of that. So its levels are unreliable, and aren't given as values.", "Relaxing forms new Sb–As bonds of 2.70 Å.", "It moves Sn atoms by up to 1.2 Å, so the values are of a face that has rearranged, and may no longer end as it was cut.", "Another cut of this face gives 0.77 J/m², as the mean of its two sides.", "The remaining notes are on the crystal's structure and ground state.", "The ground state's bands, in r²SCAN+rVV10, touch or overlap only slightly, and that functional can close a real gap."]}, "run_times": {"this_property": ["The learned potential PET-OMat, first guess at the structure, which DFT may not use (8 atoms): 10 s on 4 vCPUs (AMD EPYC).", "The learned potential PET-OMat, screening and relaxations of candidate slabs, 3 runs (at most 112 atoms): from 43 s (1 face) to 5.0 min (14 faces) on 16 vCPUs, summing to 7.0 min.", "r²SCAN+rVV10 relaxation in a fixed cell, 5 runs (cell with vacuum): from 77 s (24 atoms, 30 k-points, 6 steps) to 6.3 min (48 atoms, 20 k-points, 11 steps) on 16 vCPUs (AMD EPYC), summing to 14 min.", "r²SCAN+rVV10 single point, 10 runs: from 21 s (8 atoms, 891 k-points) to 3.4 min (48 atoms, 40 k-points, cell with vacuum) on 16 vCPUs (AMD EPYC), summing to 16 min.", "r²SCAN+rVV10 single point with band energies, 3 runs (cell with vacuum): from 2.3 min (24 atoms, 56 k-points, bands at 20 k-points) to 4.2 min (48 atoms, 45 k-points, bands at 17 k-points) on 16 vCPUs (AMD EPYC), summing to 10 min.", "Together these used 13 vCPU-hours.", "These runs were for 5 cuts of its faces together."]}}